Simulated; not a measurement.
{"material": "amorphous As₅Te₇₈S₁₁Se₆", "nominal_atomic_percent": {"As": 5.0, "S": 11.0, "Se": 6.0, "Te": 78.0}, "how_its_cells_were_made": "A learned potential (a NEP) cooled 6 melts of about 100 atoms (starting temperature 1200 K) at 0.7 K/ps, under 0.3 GPa, and another, PET-MAD, annealed them. VASP, in r²SCAN+rVV10 without spin, then relaxed each glass's atoms and volume at 0 K. The melts were cooled under a load, which was chosen to bring six trial glasses near their measured densities. So fast a quench leaves more disorder than a real glass has, and the composition may really crystallise or unmix.", "cell": "Number 1 of 6. One cell's values scatter about the glass's.", "atoms_in_the_cell": {"As": 4, "S": 11, "Se": 6, "Te": 76}, "structure": {"method": "A learned potential's quench, last relaxed in r²SCAN+rVV10 by our DFT code.", "cubic_cell_side_angstrom": 15.026, "positions_angstrom": {"As": [[3.62, 4.3, 8.12], [3.0, 7.57, 7.54], [11.44, 8.94, 9.07], [14.64, 7.34, 8.36]], "S": [[13.83, 4.07, 9.22], [0.71, 9.57, 12.42], [11.51, 11.21, 9.03], [14.24, 5.18, 7.58], [3.96, 5.81, 6.42], [13.35, 10.19, 2.58], [12.99, 8.84, 10.73], [6.53, 7.51, 0.02], [12.87, 8.41, 7.34], [11.79, 8.74, 12.38], [0.92, 7.85, 6.59]], "Se": [[3.56, 10.98, 10.06], [1.93, 12.2, 0.21], [2.35, 5.95, 9.35], [6.9, 12.99, 10.83], [5.69, 5.67, 10.7], [2.29, 0.63, 2.59]], "Te": [[8.48, 8.95, 0.13], [1.35, 13.78, 12.21], [12.48, 13.94, 3.32], [0.33, 2.31, 2.42], [4.1, 8.79, 4.6], [11.33, 3.57, 9.43], [7.35, 10.32, 2.44], [2.4, 8.0, 0.71], [6.5, 1.42, 1.24], [7.32, 0.5, 7.92], [1.32, 4.24, 4.38], [15.0, 11.67, 8.57], [4.09, 10.82, 0.38], [3.77, 4.83, 3.13], [9.53, 13.75, 14.0], [10.92, 6.94, 2.88], [6.39, 10.43, 5.67], [5.52, 8.16, 10.04], [7.56, 11.17, 12.48], [10.45, 0.61, 2.67], [0.85, 5.57, 0.55], [6.18, 2.27, 4.56], [13.47, 12.12, 13.48], [7.85, 0.1, 5.22], [10.19, 9.74, 4.51], [2.46, 7.91, 12.54], [4.85, 13.12, 3.67], [2.62, 11.55, 7.76], [4.66, 9.68, 12.87], [2.46, 3.58, 12.38], [4.65, 5.26, 13.13], [11.07, 1.42, 0.02], [12.52, 14.8, 11.14], [0.23, 5.39, 12.91], [2.14, 14.96, 14.9], [9.76, 14.38, 11.26], [8.44, 12.81, 2.16], [4.47, 1.25, 12.54], [8.33, 4.02, 4.21], [6.95, 5.98, 1.92], [0.63, 13.21, 4.78], [14.47, 0.55, 15.02], [3.26, 3.82, 0.59], [6.0, 2.23, 10.37], [12.23, 3.63, 5.02], [8.05, 9.12, 10.69], [14.13, 11.28, 5.96], [1.38, 8.28, 3.3], [10.96, 1.39, 7.54], [8.48, 2.77, 11.45], [8.12, 8.34, 6.0], [8.54, 4.32, 7.06], [9.32, 11.85, 8.23], [8.49, 5.64, 11.52], [6.84, 0.09, 13.88], [13.37, 5.85, 3.78], [14.91, 10.02, 14.71], [4.19, 13.3, 11.22], [1.94, 2.46, 7.09], [12.66, 3.69, 0.55], [11.0, 5.49, 6.76], [10.97, 5.76, 14.94], [11.18, 11.53, 2.08], [14.19, 0.64, 5.25], [11.3, 5.49, 12.06], [4.91, 14.12, 7.72], [9.86, 12.32, 5.61], [3.79, 0.09, 5.32], [13.22, 14.92, 7.82], [0.54, 1.13, 11.11], [8.19, 3.71, 0.88], [2.85, 11.11, 3.62], [2.66, 0.69, 9.13], [10.97, 10.97, 13.07], [12.71, 8.35, 1.09], [12.17, 2.48, 11.95]]}}, "density": {"method": "The volume that VASP's r²SCAN+rVV10 gave after the learned potential's quench.", "known_error": "It was about 4% under the measured density in 32 chalcogenide glasses and films.", "g_per_cm3": 5.3}, "thermal_conductivity": {"method": "Calculated by the harmonic theory of Allen and Feldman, in r²SCAN+rVV10 without spin, by our plane-wave PAW DFT code. That relaxed the cell's atoms again at its volume, to 0.003 eV/Å, and found its force constants by perturbation theory, at 300 eV and Γ. They were interpolated to 4×4×4 wavevectors. The long-ranged forces of the Born charges are left out in this cell, where the filled and empty levels at that k-point, which may be a defect's, lie within 0.5 eV, and the levels there are smeared by 0.05 eV. A mode's diffusivity sums its couplings to the others by the heat flux, and we gave that sum's delta function a Gaussian's standard deviation of 0.28 meV, which is four spacings of the lower half of the modes. The modes have Bose–Einstein statistics, and the structure is frozen at every temperature. Anharmonicity, the long free paths of sound waves, any electrons' heat and a film's interfaces are left out.", "known_error": "It usually reads low, and it failed its check on changes. For about 35 chalcogenide glasses and films at room temperature, it gave a median of about 0.75 of the measured value, and 0.6 to 1.15 for eight in ten. Most bulk selenides read about 0.7, as did Ge₂Sb₂Te₅, the best-measured film, while one laboratory's films and two Te-rich glasses mostly read high. It followed the changes among bulk Ge–Ga–Se glasses, but among like tellurides it did worse than assuming none. Other temperatures are unchecked, and many such glasses soften or crystallise below 600 K.", "cautions": ["Some of these results are doubtful; see the notes after them."], "at_300_k_w_per_m_k": 0.135, "along_x_y_and_z_at_300_k_w_per_m_k": [0.138, 0.14, 0.128], "by_temperature_w_per_m_k": {"100 K": 0.128, "150 K": 0.132, "200 K": 0.134, "250 K": 0.135, "300 K": 0.135, "400 K": 0.136, "500 K": 0.136, "600 K": 0.136}, "notes_on_the_results": {"cautions": ["In this cell, some interpolated modes away from Γ are imaginary, and are left out."]}}, "run_times": ["r²SCAN+rVV10 relaxation, perturbation theory and Allen–Feldman sums in our DFT code (97 atoms): 981 s on 16 vCPUs (AMD EPYC)."]}